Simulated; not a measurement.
{"formula": "LiZn(CO3)(OH)", "space_group": "Pmn2_1", "property": "point defect", "of": {"defect": "interstitial O"}, "method": {"name": "r²SCAN supercell at one k-point, searched from several starting structures in PBEsol, corrected for its size, and set against HSE06's band edges", "program": "VASP 6.6.1, with our DFT code for the band edges and the permittivity, our DFT code for the search for higher spins, and pydefect 0.10.1 for the correction"}, "notes": ["Charges from +2 to −2 were calculated, in a supercell of 96 atoms whose images lie 10.6 Å apart. There, at one mean-value k-point, away from Γ, VASP relaxed 16 defect structures with PBEsol, and then, with r²SCAN, the best at each charge that the defect held. A relaxation stops, often at its first step in the second functional, once it is predicted to gain under 4 meV more in the first or 8 meV in the second, and that gain is counted. One that runs out of steps may have up to 50 meV left. The size correction (after Kumagai and Oba) uses a static permittivity of 4.6 to 7.7 by axis.", "The remaining notes are on the crystal's structure and ground state.", "The gap in r²SCAN is typically 20 to 30% too narrow, by our tests."], "caution": "Some of these results are doubtful; see the notes after them.", "values": {"host_band_gap_eV": 5.92, "stable_charges": null, "transition_levels": [{"charges": "+2/+1", "above_valence_band_eV": null, "below_conduction_band_eV": null}, {"charges": "+1/0", "above_valence_band_eV": 1.24, "below_conduction_band_eV": 4.68}, {"charges": "0/-1", "above_valence_band_eV": 2.72, "below_conduction_band_eV": 3.2}, {"charges": "-1/-2", "above_valence_band_eV": 3.25, "below_conduction_band_eV": 2.68}], "formation_energy_with_fermi_level_at_valence_band_top_eV": {"+2": null, "+1": 1.58, "0": 2.83, "-1": 5.55, "-2": 8.79}, "formation_energy_with_fermi_level_in_mid_gap_eV": 2.58, "growth_for_these_energies": {"favours_the_defect": "most", "chemical_potentials_from_elements_at_0_K_eV": {"O": -1.1}, "in_equilibrium_with": ["O₂ gas at 1000 K and 1 bar"]}, "opposite_growth": {"chemical_potentials_from_elements_at_0_K_eV": {"O": -1.82}, "in_equilibrium_with": ["H₂ gas at 1000 K and 1 bar", "solid Li₂CO₃ from the Materials Project", "solid ZnCO₃ from the Materials Project", "solid ZnO from the Materials Project"], "adds_to_formation_energy_eV": 0.72}, "unpaired_electrons": {"+2": 2, "+1": 1, "0": 0, "-1": 1, "-2": 0}}, "structure": {"cell": {"a": 3.305, "b": 5.292, "c": 9.531}, "sites": [["Li", "2a", 0, 0.1668, 0], ["Zn", "2a", 0, 0.4295, 0.338], ["H", "2a", 0, 0.6283, 0.029], ["C", "2a", 0, 0.9413, 0.2715], ["O", "2a", 0, 0.1485, 0.1996], ["O", "2a", 0, 0.5258, 0.9436], ["O", "2a", 0, 0.728, 0.2079], ["O", "2a", 0, 0.9549, 0.4061]], "relaxed_in": "r²SCAN", "starting_structure": "a calculated one from the Open Quantum Materials Database"}, "ground_state": {"method": "r²SCAN", "program": "our DFT code", "energy_above_hull_meV_per_atom": 0, "magnetic_order": "none"}, "notes_on_the_results": {"notes": ["Aligned by the mean electrostatic potential, HSE06's valence-band top lies 0.94 eV below r²SCAN's, and its conduction-band bottom 0.46 eV above r²SCAN's, whose gap is 4.52 eV with the supercell's settings. Unless it is said below, a deep level stays put while those edges move, so its depth changes by that edge's shift.", "At a charge of −2, it has 2 Li at 1.88 Å and 2 Zn at 1.95 Å, and 2 O atoms have moved 0.8 Å away from it. At a charge of −1, with one unpaired electron and 90% of the atoms' spin on one O, it has 2 Li at 2.11 to 2.16 Å, 2 Zn at 2.13 Å and 1 O at 2.47 Å. At a charge of 0, it has 1 H at 1.02 Å. At a charge of +1, with one unpaired electron and 87% of the atoms' spin on two O, it has 1 H at 1.33 Å, 1 O at 1.34 Å and 1 Zn at 2.05 Å, and one H atom has moved 1.0 Å away from it. At a charge of +2, with two unpaired electrons and 80% of the atoms' spin on two O, it has 1 O at 1.26 Å, and one H atom has moved 1.2 Å away from it.", "From its element at 0 K, whatever else that would form, it costs 1.10 eV less.", "Where a closed shell's last filled and first empty orbitals lay close in energy and were at least partly localised, our DFT code relaxed it in r²SCAN both without spin and as a triplet. For the charge of +2, where they lay 0.02 eV apart, the triplet was then relaxed in VASP too, and there it lies 0.25 eV lower than the closed shell, and so takes its place. No state with opposed spins and no net moment was sought.", "At a charge of 0 the defect can capture an electron from the conduction-band bottom, which frees 3.20 eV. Its luminescence isn't settled, since with the atoms held the charge of −1 didn't stay on the defect, so these numbers are only for information. The atoms then rearrange, by 12.6 amu^½ Å in mass-weighted distance, and give 3.65 eV to phonons, which is more than that, so it gives off no light. Of that relaxation, 0.27 eV is the correction for the cell's size, mostly for the ions' polarisation beyond it. The motion and its forces are only those within the cell. An atom moves by 1.5 Å or more, so that distance is too long if a like site lies nearer. By the forces that set off that motion, the phonons' mean energy is 8 meV, and so the Huang–Rhys factor is 452. The two states' parabolas cross 0.01 eV up, which is the classical barrier to capture without light. Any error in HSE06's gap passes into these energies.", "This method gives each carrier all of its band edge's move from r²SCAN to HSE06, or none of it, though a carrier may really take a part. Carriers that several atoms near the defect share are given none, which may leave the calculated state too low at a charge of +2 and +1. So the energy at a charge of +2 turns on that, and isn't settled. That leaves the list of stable charges and the level (+2/+1) unsettled.", "These numbers aren't settled, and are only for information. The charges that came out stable are +2, +1, 0, −1 and −2. With the Fermi level at the valence-band top, the formation energy came out at 1.46 eV at a charge of +2. Counted from the valence-band top, the runs put the level (+2/+1) at 0.12 eV.", "H₂ and O₂ are taken as no richer than at 1000 K and 1 bar, and all else is at 0 K. With the Fermi level less than 1.53 eV below the conduction-band bottom its energy is below zero, so it would form until it had pushed the Fermi level back.", "By this method, the last hole at a charge of +2 is bound hardly more deeply, if at all, than one that traps itself in the perfect crystal, which gains 0.85 eV with its self-interaction avoided. So it may belong or pass to the host, and that charge may not be stable. Each charge's spin was chosen at a k-point that splits degenerate levels, and in PBEsol unless another came close there or a triplet was run as above, so a higher one may be the true one. Only its likeliest places were calculated, so a lower one may have been missed. Only the nearest neighbours are listed, so longer bonds may be left out. HSE06 often makes so wide a gap too narrow, by a few tenths of an eV or, in the widest, by over 2 eV, so levels may lie further from one edge or both than is given, and one just inside the true gap may be missed. The edges' error also passes into the formation energies of charged states, and of those with a shallow or localised carrier."], "on_the_method": {"known_error": "This sort of defect wasn't checked systematically, but donors' levels deeper than 0.1 eV were 0.4 eV from measured ones on average, and anion vacancies' 0.6 eV; formation energies were 0.5 eV off for Schottky and Frenkel pairs, nearly all in halides, and a like calculation of neutral oxygen vacancies was 0.8 eV off."}}, "run_times": {"this_property": ["Our DFT code, r²SCAN single point (16 atoms, 60 k-points): 9 s on 4 vCPUs (Intel Xeon).", "Our DFT code, HSE06 single point with band energies (16 atoms, 30 k-points, bands at 3 k-points): 36 s on 16 vCPUs (AMD EPYC).", "Our DFT code, r²SCAN single point with band energies (16 atoms, 150 k-points, bands at 4 k-points): 14 s on 4 vCPUs (Intel Xeon).", "Our DFT code, r²SCAN DFPT Γ-point phonons, permittivity and Born charges with their ground state (16 atoms, 60 k-points, further k-points of its own for the field's response): 35 s on 16 vCPUs (AMD EPYC).", "pydefect, finite-size charge corrections, 20 runs: 2 to 4 s each on 4 vCPUs, summing to 53 s.", "Our DFT code, r²SCAN relaxation of a supercell's atoms, to compare its spins, 2 runs (97 atoms, 1 k-point): 4.0 min (6 steps) and 16 min (spin-polarised, 14 steps) on 4 vCPUs (Intel Xeon).", "Its runs, timed or not, include those on the perfect crystal, and any on an element, but not those behind its hull of competing phases."]}}